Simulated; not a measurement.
{"formula": "NdTeF", "space_group": "P4/nmm", "property": "electric field gradients and quadrupole couplings", "method": {"name": "r²SCAN", "program": "our DFT code", "known_error": "In our tests on 74 crystals, 83 quadrupole couplings of various elements lay typically 10% from the measured ones, and within 25% four times in five, though small ones can be far off."}, "notes": ["The gradients are for atoms at rest. Vzz is the tensor's principal value of largest size.", "Spin–orbit coupling is left out, which can move the gradients at and beside Te. In our tests it moved some heavy elements' by next to nothing, and Bi's in Bi₂Se₃ by over half.", "The remaining notes are on the crystal's structure and ground state.", "Nd is calculated as trivalent, with its 4f electrons held in the core, so their moment and levels are left out. Its PAW file is pslibrary's, regenerated with an added f projector that was set by agreement with VASP.", "With spin–orbit coupling a gap in r²SCAN is usually too narrow, so it needn't be nearer the real one than the gap without.", "The ground state's values with spin–orbit coupling are our DFT code's without it, plus the changes that VASP finds in r²SCAN, since our DFT code can't add it with our PAW files that hold 4f electrons in the core."], "caution": "The crystal's structure or ground state is in some doubt; see the notes after the results.", "values": {"sites": {"Nd": {"Vzz_1e21_V_per_m2": null}, "Te": {"Vzz_1e21_V_per_m2": -3.97, "asymmetry": 0.0}, "F": {"Vzz_1e21_V_per_m2": -0.62, "asymmetry": 0.0, "Vzz_axis": "along c"}}}, "structure": {"origin_choice": 2, "cell": {"a": 4.215, "c": 7.583}, "sites": [["Nd", "2c", 0.25, 0.25, 0.1963], ["Te", "2c", 0.25, 0.25, 0.6453], ["F", "2a", 0.75, 0.25, 0]], "relaxed_in": "r²SCAN", "starting_structure": "a calculated one from the Materials Project"}, "ground_state": {"method": "r²SCAN", "program": "our DFT code", "energy_above_hull_meV_per_atom": 46, "magnetic_order_without_4f_moments": "none"}, "notes_on_the_results": {"notes": ["In 10²¹ V/m², Vzz comes out as +8.05 (asymmetry 0.00) at Nd. That isn't given as a value, since the 4f electrons are frozen as a round shell, which leaves out their own gradient.", "By Löwdin's projections, F's p orbital along the axis of Vzz holds 1.87 electrons, and the two across it 1.88 each on average. These counts move charge from anions to cations, so they compare only between sites with like neighbours, and to about 0.03 electron. In our tests an imbalance of under 0.2 electron followed the gradient poorly.", "The remaining notes are on the crystal's structure and ground state.", "The ground state's band edges weren't searched for again with spin–orbit coupling, so its gap with that may be too wide.", "At its size, the gap in r²SCAN is typically 20 to 40% too narrow, by our tests, and can be under half the real one."]}, "run_times": {"this_property": ["Our DFT code, r²SCAN single point with electric field gradients (6 atoms, 294 k-points): 8 s on 4 vCPUs (AMD EPYC).", "Our DFT code, r²SCAN single point (6 atoms, 294 k-points): 8 s on 4 vCPUs (AMD EPYC).", "Together these used 64 vCPU-seconds."]}}